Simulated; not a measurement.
{"formula": "In5Sb", "space_group": "P-62m", "property": "electric field gradients and quadrupole couplings", "method": {"name": "r²SCAN", "program": "dft", "known_error": "In our tests on 74 crystals, 83 quadrupole couplings of various elements lay typically 10% from the measured ones, and within 25% four times in five, though small ones can be far off."}, "notes": ["Spin–orbit coupling is left out, which can move the gradients at and beside In and Sb. In our tests it moved some heavy elements' by next to nothing, and Bi's in Bi₂Se₃ by over half."], "caution": "Some of these results are doubtful; see the notes after them.", "structure": {"cell": {"a": 5.76, "c": 5.611}, "sites": [["In", "2c", "1/3", "2/3", 0], ["In", "3g", 0.3324, 0, 0.5], ["Sb", "1a", 0, 0, 0]], "relaxed_in": "r²SCAN", "starting_structure": "a calculated one from the Alexandria database"}, "values": {"sites": null}, "ground_state": {"method": "r²SCAN", "program": "dft", "energy_above_hull_meV_per_atom": 141, "magnetic_order": "none"}, "notes_on_the_results": {"notes": ["The gradients are for atoms at rest. Vzz is the tensor's principal value of largest size, in 10²¹ V/m², and η its asymmetry. C_Q is the size of eQVzz/h, for ¹²¹Sb, which has spin 5/2 and Q = −543 mb (Stone, IAEA, INDC(NDS)-0833, 2021). A site's number counts its element's sites in the structure's order. None is given as a value, since a gradient at Sb didn't settle.", "The gradient at Sb didn't settle, since its Vzz of about −0.57 changes by 2.05 on a coarser mesh of k-points.", "Vzz at other sites: In1 −0.13, In2 +1.32. Vzz at In1 is unsure, since it changes much with the k-points.", "At another element's site that isn't called unsure, a coarser mesh of k-points may change the gradient by up to a quarter, or by 0.04 × 10²¹ V/m² where it is small."]}, "run_times": {"this_property": ["r²SCAN single point with electric field gradients (6 atoms, 2,940 k-points): 10 s on 16 vCPUs (AMD EPYC).", "r²SCAN single point with electric field gradients (6 atoms, 1,452 k-points): 21 s on 4 vCPUs (AMD EPYC).", "Together these used 4.1 vCPU-minutes."]}}